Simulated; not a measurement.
{"formula": "Sc2Se", "space_group": "P-3m1", "property": "a calculation that gave no result", "of": {"calculation": "magnetocrystalline anisotropy", "settings": {"functional": "r2SCAN", "self-consistent": false}}, "method": {"name": "magnetocrystalline anisotropy, for the crystal as relaxed in r²SCAN", "program": "dft"}, "notes": ["The remaining notes are on the crystal's structure and ground state.", "r²SCAN can give a metal moments that are too large, or that the real one lacks, and can choose the wrong order."], "caution": "The crystal's structure or ground state is in some doubt; see the notes after the results.", "structure": {"cell": {"a": 3.615, "c": 6.012}, "sites": [["Sc", "2d", "1/3", "2/3", 0.2882], ["Se", "1a", 0, 0, 0]], "relaxed_in": "r²SCAN", "starting_structure": "a calculated one from the Alexandria database"}, "ground_state": {"method": "r²SCAN", "program": "dft", "energy_above_hull_meV_per_atom": 60, "magnetic_order": "antiferromagnetic"}, "notes_on_the_results": {"notes": ["The anisotropy is not settled, since the spins' response to spin–orbit coupling could not be solved.", "The remaining notes are on the crystal's structure and ground state.", "Another structure of this formula, one built by analogy with a form of Sc₂Te, in space group Pnma, lies 34 meV per atom below the crystal."]}, "run_times": {"this_calculation": ["r²SCAN single point with force-theorem magnetic anisotropy, stopped by an error (6 atoms, 300 k-points, spin-polarised): 16 s on 16 vCPUs (AMD EPYC)."]}}